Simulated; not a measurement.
{"formula": "Bi2V3(PO4)6", "space_group": "P1", "property": "magnetic ground state among collinear orders", "method": {"name": "r²SCAN+U (U = 1 eV on V)", "program": "dft", "known_error": "On oxides and halides with a U in our tests, it told rightly whether a magnet has a net moment or is an antiferromagnet in 158 of 184, missed measured ordered moments by 0.3 μB on average, and gave an order to 10 of 11 that really have none. Its competing phases and elements may have used any of our builds. Put on one zero, their energies agreed within 0.13 meV per atom in nine of ten, but about one magnetic run in fifty ended in another state."}, "notes": ["The moments are spins alone, and a site's is that within a sphere whose radius is about 0.4 of its atom's shortest bond.", "A label such as V1 counts that element's sites, in the structure's order.", "The values with spin–orbit coupling rest on a further run, with no atom moved and the spins started along c. All the others leave it out.", "In our tests on oxides, the gap in r²SCAN with a U missed measured ones by 0.5 eV on average, and was about as often too wide as too narrow.", "With a U, an order of the d orbitals can distort a crystal far more than it really does."], "caution": "Some of these results are doubtful; see the notes after them.", "structure": {"cell": {"a": 8.376, "b": 8.407, "c": 8.899, "alpha": 62.23, "beta": 62.16, "gamma": 60.17}, "sites": [["Bi", "1a", 0, 0, 0], ["Bi", "1a", 0.4805, 0.4729, 0.5691], ["V", "1a", 0.1564, 0.1446, 0.5477], ["V", "1a", 0.6448, 0.6329, 0.083], ["V", "1a", 0.842, 0.836, 0.4798], ["P", "1a", 0.0192, 0.4528, 0.7627], ["P", "1a", 0.2285, 0.9282, 0.2634], ["P", "1a", 0.4601, 0.7545, 0.769], ["P", "1a", 0.5787, 0.2228, 0.263], ["P", "1a", 0.7615, 0.0124, 0.7667], ["P", "1a", 0.9431, 0.5786, 0.2568], ["O", "1a", 0.022, 0.3955, 0.3912], ["O", "1a", 0.0807, 0.6579, 0.085], ["O", "1a", 0.094, 0.8073, 0.3446], ["O", "1a", 0.1003, 0.2488, 0.7469], ["O", "1a", 0.1845, 0.0125, 0.4028], ["O", "1a", 0.1862, 0.5078, 0.7264], ["O", "1a", 0.1911, 0.0642, 0.0879], ["O", "1a", 0.2547, 0.8933, 0.761], ["O", "1a", 0.3979, 0.1818, 0.4017], ["O", "1a", 0.4337, 0.7754, 0.2465], ["O", "1a", 0.4853, 0.7087, 0.9469], ["O", "1a", 0.5115, 0.5689, 0.7371], ["O", "1a", 0.5452, 0.4275, 0.248], ["O", "1a", 0.5777, 0.1778, 0.7273], ["O", "1a", 0.5898, 0.8678, 0.6217], ["O", "1a", 0.6499, 0.186, 0.0885], ["O", "1a", 0.716, 0.8652, 0.9472], ["O", "1a", 0.752, 0.0887, 0.3454], ["O", "1a", 0.7935, 0.5494, 0.2229], ["O", "1a", 0.8109, 0.748, 0.3424], ["O", "1a", 0.8699, 0.4629, 0.9437], ["O", "1a", 0.8754, 0.909, 0.6232], ["O", "1a", 0.9025, 0.0916, 0.7506], ["O", "1a", 0.9175, 0.5839, 0.6189]], "relaxed_in": "r²SCAN+U (U = 1 eV on V)", "starting_structure": "a calculated one from the Alexandria database"}, "values": {"magnetic_order": "ferromagnetic", "kind_of_order_is_decided_in_this_method": false, "net_moment_μB_per_formula_unit": 3.0, "magnetisation_T": 0.076, "site_moments_μB": {"V1": 1.51, "V2": 0.82, "O19": -0.03}, "with_spin_orbit": {"sizes_of_spin_moments_μB": {"V": {"from": 0.03, "to": 1.51}}, "net_spin_moment_μB_per_formula_unit": 3.0}, "without_it_on_the_same_k_points": {"sizes_of_spin_moments_μB": {"V": {"from": 0.03, "to": 1.51}}, "net_spin_moment_μB_per_formula_unit": 3.0}, "list_of_orders": [{"order": "parallel spins", "energy_meV_per_magnetic_atom": 0}, {"order": "spins opposed in none of the V1–V2 pairs at 5.97 Å and all at 6.29 Å", "energy_meV_per_magnetic_atom": 0.5}, {"order": "spins opposed in 1/3 of the V1–V2 pairs at 5.97 Å and 1/3 at 6.29 Å", "energy_meV_per_magnetic_atom": 0.5}, {"order": "spins opposed in 1/3 of the V1–V2 pairs at 5.97 Å and 2/3 at 6.29 Å", "energy_meV_per_magnetic_atom": 0.7}, {"order": "spins opposed in all of the V1–V2 pairs at 5.97 Å and none at 6.29 Å", "energy_meV_per_magnetic_atom": 2.7}]}, "ground_state": {"method": "r²SCAN+U", "program": "dft", "energy_above_hull_meV_per_atom": 68}, "notes_on_the_results": {"notes": ["By their coarse meshes of k-points, the list's energies can be several meV off.", "The crystal's relaxation began in space group R3 with 35 atoms in the primitive cell, and didn't keep that symmetry.", "The magnetic order is undecided, since the lowest states are too close to rank with confidence. One of them has opposed spins and no net moment, and the values are for another.", "This is the lowest state found from 17 collinear starts. The list's distances and energies, per magnetic atom, are from rougher runs with fewer k-points, on the structure relaxed from parallel spins. With the full k-points, and relaxed only where that promised a gain, the best other state of short period (spins opposed in 1/3 of the pairs at 5.97 Å and 1/3 at 6.29 Å) lies 0.5 meV per magnetic atom higher. An order that turns over less often, as with two layers up and two down, or unevenly, as with one spin in four, lies closer to parallel spins, at +0.5 meV per magnetic atom with the full k-points, but isn't counted as the best other state. The gap depends on the order: in r²SCAN+U and on the same k-points, another state, with opposed spins and no net moment, has a gap that is 0.06 eV wider. The list leaves out further states, from +1.0 up. The atoms that count as magnetic here are 2/3 of the V.", "The electrons with a U may settle in several states, and this is the lowest that a search found in this cell. The orbitals with a U have less symmetry than the starting structure, and the atoms were free to follow. A run that starts from free atoms' orbitals, with high parallel spins, ends instead in a metal. That lies 11 meV per atom above the lowest state that a search of the orbitals finds, with both on a starting guess that a learned potential had relaxed and DFT hadn't."]}}